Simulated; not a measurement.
{"fragment": "W(cyclo[CCHCHCHCHCH])", "formula": "WC6H5", "face": "tetragonal WSi₂(112)", "about": "Part of a network of reactions for the thermal atomic layer deposition of WSi2 on itself. The slab was cut from the crystal at rev-vdW-DF2's lattice (a = 3.226, c = 7.858 Å), and is 8.4 Å thick, with its lowest 57% of atoms held and Si outermost. In rev-vdW-DF2 it had the lowest surface energy of 19 endings of 9 low-index faces that aren't polar, each in its smallest cell, at chemical potentials midway between those of the film's equilibria with its two neighbouring solids. In rev-vdW-DF2's tests of this slab with Cl, CO and an adatom, a finer k-mesh than the energies' moved an energy of adsorption by up to 0.005 eV (0.3%), a wider cell (where the site was the same) by 0.04 eV (2.4%), and more held layers by 0.09 eV (5.5%), where the percentages are of those energies' mean size. Its outer atoms shift off their symmetric places, in patterns that lie within 0.02 eV a cell of one another. The film is taken to be this form of the crystal, though it may grow in another, or be amorphous.", "method": "Plane-wave PAW DFT. rev-vdW-DF2 made the structures and vibrations, from starts that learned potentials proposed, and r²SCAN+rVV10, optB88-vdW and RPBE are single points on those structures. optB88-vdW is close kin to rev-vdW-DF2, so their agreement shows little, and RPBE has no dispersion, so it binds large fragments too weakly. A star marks what is adsorbed. Each fragment is alone in its cell on a clean face, where a film that grows is crowded and rough. Energies are electronic, with no zero-point energy unless they say so. The slab is W24Si60, with its lowest 48 atoms held, in a cell of 1.24 nm² by 25 Å, with a dipole correction. Its k-mesh is 2×2 shifted for structures and 3×3 for energies, which are extrapolated from a Gaussian smearing of 0.2 eV. Each energy had a search for lower electronic states. rev-vdW-DF2's also tested for a magnet, and the other methods have spin only where it found one. Free molecules and solids were relaxed in rev-vdW-DF2 too, in cells and meshes of their own, and each method has one cutoff for them and the slab. Atoms count as bonded within 1.22 times the sum of their covalent radii plus 0.1 Å, and hollows of different stacking aren't told apart. Wavenumbers are with the slab held still, so by the reduced mass the stretch of a bond to one of its atoms is too low, by up to about half where that atom is much the lighter.", "search": "The learned potential PET-MAD relaxed 112 starts, which were made by docking it at random sites. It then tried 96 changes to the lowest. Another learned potential relaxed 144 more starts. DFT relaxed 2 of the proposed structures.", "known_errors": ["Against 9 binding energies of H, O and small molecules on Ru, Rh and Ir, derived from measurements, the mean absolute error was 0.33 eV (29% of the mean size) in rev-vdW-DF2, 0.49 (43%) in r²SCAN+rVV10, 0.33 (29%) in optB88-vdW and 0.29 (25%) in RPBE. In rev-vdW-DF2, all of them were too strong. RPBE's error is mostly that of NH₃ and two alkanes, which it binds too weakly or not at all. In rev-vdW-DF2, 7 differences between them of over 0.2 eV (0.61 on average) were 25% off, and 100% had the right sign. So rev-vdW-DF2 missed our pass mark (0.2 eV and 25%, with differences under 50% off and 85% right in sign). Trends between faces are barely tested. No measured case had a halogen, a precursor or a large ligand, or was on Mo or a compound.", "In all 26 whole reactions that were checked against tabulated enthalpies (of metal halides, carbonyls and RuO₄), all four methods put the way from the gaseous precursor to the film too far uphill, by a mean 1.6 to 1.9 eV a molecule (47% to 57% of the mean size). Their spread doesn't show this error, and how it's shared among the steps is unknown.", "A random 75 early fragments were searched again, about three times as hard and from another seed. In rev-vdW-DF2 that found a state over 0.1 eV lower (3% of a mean formation energy) in 6 of them, by at most 0.8 eV. The larger ones among them had had about 50 to 65 starts on PET-MAD, where later ones have 112."], "first_starts_that_became_something_else_on_PET-MAD": {"WH(cyclo[CCCHCHCHCH])*": 1}, "formation_energy_eV": {"reaction": "W(solid) + 6 CH4(g) → W(cyclo[CCHCHCHCHCH])* + 9.5 H2(g)", "rev-vdW-DF2": 5.34, "r²SCAN+rVV10": 6.04, "optB88-vdW": 5.42, "RPBE": 6.97, "range": "1.63 eV, 27% of their mean size (0.70 eV without RPBE)", "signs": "agree"}, "in_rev-vdW-DF2": {"bonded": "W to 5 Si and 2 W; C to 1 Si", "bonds_to_the_slab_Å": {"W1–Si(s)": [2.55, 2.55, 2.6, 2.6, 2.71], "W1–W(s)": [3.21, 3.24], "C2–Si(s)": [1.91]}, "own_bonds_Å": {"W1–C2": 2.22, "W1–C3": 2.32, "C2–C3": 1.45, "W1–C5": 2.34, "C3–C5": 1.42, "W1–C7": 2.31, "C5–C7": 1.43, "W1–C9": 2.36, "C7–C9": 1.42, "W1–C11": 2.3, "C2–C11": 1.45, "C9–C11": 1.42}, "bader_charge_e": -0.43, "bader_charges_e": {"W1": 0.64, "C2": -0.76, "C3": -0.12, "C5": -0.12, "C7": -0.14, "C9": -0.1, "C11": -0.13}, "work_function_eV": {"clean": 4.63, "with_it": 3.95}, "d_band_centre_of_the_bonded_atoms_when_clean_eV": -0.31, "largest_move_of_a_slab_atom_Å": 0.36, "poses_and_their_eV_above_it_on_the_structures_mesh": [["W to 5 Si and 2 W; C to 1 Si", 0.0], ["W to 5 Si and 2 W; C to 1 Si", 1.18]], "structure_Å": "W1 0.00 0.00 0.75; C2 -1.78 0.66 1.89; C3 -1.56 -0.71 2.31; H4 -2.34 -1.45 2.13; C5 -0.29 -1.14 2.77; H6 -0.13 -2.20 2.98; C7 0.79 -0.22 2.91; H8 1.78 -0.56 3.22; C9 0.53 1.17 2.73; H10 1.32 1.90 2.89; C11 -0.73 1.60 2.24; H12 -0.85 2.65 1.97; Si(s) 0.02 0.02 -1.80; W(s) 2.49 -0.74 -1.19; W(s) -0.76 2.44 -1.19; Si(s) -1.61 -1.59 -0.54; Si(s) 1.64 1.61 -0.37; Si(s) 0.88 -2.33 -0.03; Si(s) -2.46 0.94 0.13"}, "run_times": ["a search for a fragment's poses with the learned potential PET-MAD (96 atoms): 753 s on 16 vCPUs (AMD EPYC).", "relaxations with a learned potential, and not DFT (96 atoms): 15 s on one shared H100.", "rev-vdW-DF2 relaxation of a slab, 3 runs (84 to 96 atoms): 26 to 1,408 s each on 16 vCPUs (AMD EPYC, Intel Xeon).", "rev-vdW-DF2 single point on a slab, with a search for lower electronic states, 3 runs (84 to 96 atoms): 16 to 198 s each on 16 vCPUs (AMD EPYC).", "r²SCAN+rVV10 single point on a slab, with a search for lower electronic states, 2 runs (84 to 96 atoms): 82 to 163 s each on 16 vCPUs (AMD EPYC, Intel Xeon).", "optB88-vdW single point on a slab, with a search for lower electronic states, 2 runs (84 to 96 atoms): 29 to 56 s each on 16 vCPUs (AMD EPYC).", "RPBE single point on a slab, with a search for lower electronic states, 2 runs (84 to 96 atoms): 19 to 30 s each on 16 vCPUs (AMD EPYC).", "rev-vdW-DF2 force constants of an adsorbate by finite differences in the DFT code, 2 runs (96 atoms): 458 to 659 s each on 16 vCPUs (AMD EPYC, Intel Xeon)."]}